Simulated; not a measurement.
{"formula": "NbVB4", "space_group": "Immm", "property": "magnetocrystalline anisotropy and orbital moments", "method": {"name": "r²SCAN with spin–orbit coupling, in the projected form, by second variation, summed by tetrahedra", "program": "dft", "known_error": "On 20 ferromagnetic metals in our tests, given their measured structures and orders, it had the measured easy direction for 16 and the anisotropy constant within a factor of two for 10, but another order can reverse its sign. r²SCAN has no unique form for spins that can tilt. On 60 random magnets with small cells, in the DFT code but with smearing, older PAW data and coarser k-meshes, the spin–orbit part in its multicollinear form, which we trust less, differed from the projected form's by a median of 21%, and had the other sign for 6. In the projected form, second variation came within 10% of self-consistent runs for 56 of the 58 of those that had both."}, "notes": ["The anisotropy is for 0 K, and includes the dipolar energy. We haven't tested the orbital moments against measurements.", "The remaining notes are on the crystal's structure and ground state.", "r²SCAN can give a metal moments that are too large, or that the real one lacks, and can choose the wrong order."], "caution": "The crystal's structure or ground state is in some doubt; see the notes after the results.", "values": {"anisotropy_constant_MJ_per_m3": 0.051, "anisotropy_energy_meV_per_magnetic_atom": 0.016, "easy_axis": "[−0.79 1 0]", "hard_axis": "c", "direction_is_clear_of_the_k_point_error": true, "orbital_moments_μB": {"spins along [−0.79 1 0]": {"Nb": -0.002, "V": -0.008}, "spins along [1 0.26 0]": {"Nb": -0.001, "V": -0.004}}}, "structure": {"cell": {"a": 3.047, "b": 5.277, "c": 6.432}, "sites": [["Nb", "2a", 0, 0, 0], ["V", "2c", 0.5, 0.5, 0], ["B", "8l", 0, 0.3335, 0.2471]], "relaxed_in": "r²SCAN", "starting_structure": "a calculated one from the Alexandria database"}, "ground_state": {"method": "r²SCAN", "program": "dft", "energy_above_hull_meV_per_atom": 36, "magnetic_order": "antiferromagnetic"}, "notes_on_the_results": {"notes": ["In the calculated order, spins are opposed in all of the V–V pairs at 3.05 Å. The real crystal's pattern can be another.", "Spin–orbit coupling is added to the collinear state by second variation. In r²SCAN the spin moments within atomic spheres are Nb ±0.04, V ±0.73 μB.", "The easiest direction is [−0.79 1 0]. Spins along [1 0.26 0] cost 0.0164 meV per magnetic atom more, and along c, the hardest, 0.0214. The barrier between the first two is K = 0.051 MJ/m³, to within about 0.003 from the k-points and how they are summed. The order has less symmetry than the crystal, and this is for the domain whose spins are reversed by the shortest step along [1 −1 1] and kept by that along [111].", "In meV per magnetic atom, the energy along [1 0.26 0] less that along [−0.79 1 0] is made of +0.0148 from spin–orbit coupling in second variation with smearing, +0.0002 from removing the smearing and +0.0014 from the dipolar fields between the atoms (without a sample's shape). Half the change in each element's spin–orbit energy is Nb +0.0029, V +0.0118, B +0.0001. That splits what two elements cause together equally between them, and would add up to the first part if second order were exact.", "Orbital moments are means over a site's atoms, projected on orthogonalised (Löwdin) atomic orbitals, in second variation, and positive where parallel to the atom's spin.", "The dipolar part is summed over the spin density of the run without spin–orbit coupling. It leaves out each atom's field on itself, taking an atom to be all the points that lie nearest to it. With touching spheres as the atoms, it would be +0.0013 meV per magnetic atom, in place of +0.0014.", "In its projected form, r²SCAN sees the spin density only along the direction that is being tested, so a tilt of the spins away from that direction has no exchange field.", "The finest k-mesh has 2,880 points. The directions' energies are summed on it by tetrahedra, which have no smearing but converge more slowly with the k-mesh. The density, the spin and orbital moments and the elements' shares have a Gaussian smearing of 0.1 eV. The PAW data and the cutoff, of 429 eV, are the defaults of the DFT code.", "The remaining notes are on the crystal's structure and ground state.", "Another structure of this formula, one from the Materials Project in space group P6/mmm, lies 21 meV per atom below the crystal."]}, "run_times": {"this_property": ["r²SCAN single point (12 atoms, 360 k-points, spin-polarised): 10 s on 4 vCPUs (Intel Xeon).", "NumPy and SciPy, dipolar sum over the spin density: 3 s on 4 vCPUs (Intel Xeon).", "r²SCAN single point with force-theorem magnetic anisotropy, continued from the converged state (12 atoms, 360 k-points, 2,880-point k-mesh for the non-self-consistent bands, spin-polarised): 2.5 min on 4 vCPUs (Intel Xeon).", "Together these used 11 vCPU-minutes."]}}